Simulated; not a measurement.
{"formula": "Ba2CdBi2", "space_group": "Cmc2_1", "property": "band gap under pressure", "method": {"name": "r²SCAN+rVV10, from cells of slightly less and more volume with the shape and atoms relaxed, at 0 K", "program": "dft", "known_error": "In our tests of r²SCAN on nine mostly stiff crystals without moments, the gap's dE/d ln V was on average 1.0 eV from the measured one and its dE/dP 7 meV per GPa, though a soft crystal's error per GPa can be many times that."}, "notes": ["The remaining notes are on the crystal's structure and ground state.", "Without spin–orbit coupling, the gap in r²SCAN+rVV10 of a compound of Pb, Bi or Po can be far wider than the real one, as it is in PbTe and Bi₂Te₃.", "With spin–orbit coupling a gap in r²SCAN+rVV10 is usually too narrow, so it needn't be nearer the real one than the gap without."], "caution": "Some of these results are doubtful; see the notes after them.", "values": {"gap_slope_with_pressure_meV_per_GPa": 59.3, "gap_slope_with_log_volume_eV": -1.69, "least_direct_gap_slope_with_log_volume_eV": -1.69, "hydrostatic_bulk_modulus_GPa": 28.5}, "structure": {"cell": {"a": 5.01, "b": 18.64, "c": 8.425}, "sites": [["Ba", "4a", 0, 0.0283, 0], ["Ba", "4a", 0, 0.2063, 0.3294], ["Cd", "4a", 0, 0.4091, 0.1545], ["Bi", "4a", 0, 0.1697, 0.7387], ["Bi", "4a", 0, 0.4335, 0.7894]], "relaxed_in": "r²SCAN+rVV10", "starting_structure": "a calculated one, made by putting other elements into a structure from the Materials Project or the Crystallography Open Database and relaxing it with the learned potential PET-OMat"}, "ground_state": {"method": "r²SCAN+rVV10", "program": "dft", "energy_above_hull_meV_per_atom": 0, "band_gap_eV": 0.33, "band_gap_with_spin_orbit_eV": 0.0, "magnetic_order": "none"}, "notes_on_the_results": {"notes": ["With 1% less and more volume (steps of 0.01 in ln V), and the shape and atoms relaxed, the pressure changes by +0.29 and −0.28 GPa, which is a bulk modulus of 28.5 GPa. Each 1% of volume changes a by 0.14%, b by 0.26% and c by 0.60%.", "The r²SCAN+rVV10 gap changes by +17 meV when squeezed and by −17 meV when stretched, so dE/d ln V is −1.69 eV and dE/dP is 59.3 meV per GPa.", "The gap stays direct, so the least direct gap has nearly the same slope.", "Spin–orbit coupling closes the gap in r²SCAN+rVV10, so these values, which leave it out, may be far off."]}, "run_times": {"this_property": ["r²SCAN+rVV10 relaxation in a fixed cell, 6 runs (10 atoms, 144 k-points): from 14 s (1 step) to 64 s (4 steps) on 16 vCPUs, summing to 3.7 min.", "r²SCAN+rVV10 single point with band energies, 3 runs (10 atoms, 60 k-points, bands at 17 k-points): 32 to 33 s each on 4 vCPUs (Intel Xeon), summing to 97 s.", "Together these used 66 vCPU-minutes."]}}